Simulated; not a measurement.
{"formula": "CaGa4Al2", "space_group": "Cmcm", "property": "Bader charges", "method": {"name": "r²SCAN, with Bader's analysis of the density", "program": "our DFT code", "known_error": "In our tests on over 100 crystals, our DFT code's and VASP's mean charges of an element differed by 0.01 e in the median, and by about 0.3 e at most, in perchlorates, where our DFT code's match a calculation with all the electrons."}, "notes": ["Sites are numbered by element in the order of the structure's list, and are given only where an element's atoms differ by 0.05 e or more.", "A Bader charge is not an oxidation state: in a salt it's usually smaller, and in an alloy it also counts how the atoms share the space.", "Our own script averages the atoms' charges, and gives any maximum of the density on a bond between two like atoms of a non-metal or metalloid to those atoms.", "Electrons between the atoms, as in an electride, count as an atom's unless the density has a maximum there."], "values": {"mean_charges_e": {"Ca": 1.37, "Ga": -0.94, "Al": 1.2}, "charges_of_unlike_sites_e": {"Ga1": -0.64, "Ga2": -1.24}, "mean_basin_volumes_Å3": {"Ca": 14.3, "Ga": 24.5, "Al": 13.3}}, "structure": {"cell": {"a": 15.575, "b": 5.919, "c": 6.028}, "sites": [["Ca", "4c", 0, 0.2455, 0.25], ["Ga", "8e", 0.1662, 0, 0], ["Ga", "8g", 0.0785, 0.744, 0.25], ["Al", "8e", 0.3257, 0, 0]], "relaxed_in": "r²SCAN", "starting_structure": "a calculated one from the Alexandria database"}, "ground_state": {"method": "r²SCAN", "program": "our DFT code", "energy_above_hull_meV_per_atom": 44, "magnetic_order": "none"}, "notes_on_the_results": {"notes": ["The remaining notes are on the crystal's structure and ground state.", "The crystal's relaxation began in space group C2/c with 14 atoms in the primitive cell, and ended within 0.03 Å of the higher symmetry of space group Cmcm."]}, "run_times": {"this_property": ["Our DFT code, r²SCAN single point with Bader charges (14 atoms, 320 k-points): 17 s on 16 vCPUs (AMD EPYC)."]}}